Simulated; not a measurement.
{"material": "P-3m1 PtSe₂(0001) on F-43m ZnSe(110)", "family": "metals on semiconductors and insulators", "design": {"substrate": "ZnSe", "film": "PtSe2", "fit": 1}, "method": "One abrupt interface between two stoichiometric slabs in vacuum, at 0 K, with the film strained to the substrate. Indices are on the axes of each space group's standard setting. Each crystal was relaxed beforehand in r²SCAN+rVV10 in VASP. The learned potential PET-MAD ranked its faces and endings, and with D3 chose the arrangement, and but for magnetic metals and some other magnets set the film's thinning and inner displacements and each slab's far face, which DFT holds as they are. r²SCAN+rVV10 in our DFT code (PAW, 480 eV, dipole correction) relaxed up to 6 Å on each side of the interface, and the same atoms of each slab alone, for up to three pairs of endings. The values are those of the pair with the highest work of separation less the cost of its two cuts, which is the potential's less what the bare slabs gain in DFT. Band edges are those of the unstrained bulk crystals in HSE06, plus any spin–orbit shift from r²SCAN in VASP, lined up by the atoms' potentials in each slab's middle, and followed to the interface along any field there.", "check_against_measurements": {"summary": "The barriers were compared with published measurements on 249 pairs, whatever face was measured and with a pair's two barriers related by its measured gap, and were 0.45 eV off for electrons and 0.53 for holes (root mean square), with the largest misses on wide gaps. Their differences between two substrates under one metal beat predicting none, though for electrons only narrowly without the gaps of over 5 eV, but those between two metals on one substrate didn't: they were 0.44 eV off against 0.38, though 70% of those measured at 0.2 eV or more had the right sign. The works were compared with those of 62 pairs, mostly from liquid drops on ceramics or glass and then raised by 28% (the median by which the solid metals' calculated surface energies exceed their liquids' measured surface tensions), and were 0.76 J/m² too high on average, most of all on nitrides, SiC and diamond, and their differences were worse than predicting none (1.04 against 0.54 J/m²). The dipole is unchecked. Where two metals' barriers were calculated to differ by 0.65 eV or more, the measured difference was typically a third of that, so a ranking of metals is the calculation's, and may not hold in real contacts. The 25 electron barriers that were calculated at 0.6 eV or less, with 1.5 eV or more for holes, were 0.5 eV too low on average. About a fifth of the library was added after this comparison: most of its magnets, ordered alloys and semimetals, every crystal of over 24 atoms, and those with Pr, Nd or a noble gas. Eleven electron barriers with those metals, seven of them Cr's, were then 0.77 eV off, or 0.43 without Cr on BN, which was 2.2 eV too low. Three more were stopped unfinished.", "properties": {"electron barrier": {"bar": "missed, with an error in a change of substrate of 0.63 eV, against a bar of 0.40 and 1.31 for predicting no change", "least_change_taken_as_resolved": "0.65 eV"}, "hole barrier": {"bar": "missed, with an error in a change of substrate of 0.80 eV, against a bar of 0.40 and 1.71 for predicting no change", "least_change_taken_as_resolved": "0.8 eV"}}, "failed": {"a barrier's change between two metals on one substrate": "an error of 0.44 eV, against a bar of 0.40 and 0.38 for predicting no change", "work of separation": "an error in a change of 1.04 J/m², against a bar of 0.45 and 0.54 for predicting no change"}}, "known_limit": "Against measurements of liquid metals on crystals with a gap, this method's works of separation did worse than predicting no change. They are those of ideal, clean faces, and can be many times the measured ones, above all on diamond, SiC and nitrides. Our DFT code often warns that a k-mesh, which is shifted off Γ, lacks the crystal's symmetry. For 107 bulk crystals with that warning, the HSE06 gaps were within 0.1 eV of VASP's. Its effect on the slabs is untested.", "warnings": ["Nothing tests how far the two crystals would react in time, or whether this interface could be grown. Other faces, endings or oxygen contents can give very different values."], "caution": "Some of these results are doubtful; see the notes after them.", "substrate": {"formula": "ZnSe", "space_group": "F-43m", "lattice_lengths_A": [5.645, 5.645, 5.645], "face": "(110)", "cells_in_the_ending": 1, "outer_planes_before_relaxing": "ZnSe, ZnSe at 2.0 Å", "on_the_relaxed_bare_face": "each element's outermost atom lies at a depth of 0.0 Å for Se and 0.6 Å for Zn", "hse06_gap_eV": 2.34, "r2scan_rvv10_gap_without_spin_orbit_coupling_eV": 1.87, "spin_orbit_coupling_included": true, "bare_ionisation_energy_eV": 6.18, "bare_electron_affinity_eV": 3.83}, "film": {"formula": "PtSe2", "space_group": "P-3m1", "lattice_lengths_A": [3.73, 3.73, 5.346], "face": "(0001)", "cells_in_the_ending": 1, "outer_planes_before_relaxing": "Se, Pt at 1.3 Å, Se at 2.6 Å", "on_the_relaxed_bare_face": "each element's outermost atom lies at a depth of 0.0 Å for Se and 1.3 Å for Pt", "note": "The lattice lengths are the unstrained crystal's, and the bare levels the strained film's.", "bare_work_function_eV": 4.96}, "fit": "11 cells of PtSe₂(0001) on 6 of ZnSe(110), with [5-4-10] along [1-1-1], in 135.2 Å² and 219 atoms; the film is strained by +4.3% and −2.2% in the plane and −1.2% along its normal", "values": {"electron_barrier_eV": 1.02, "hole_barrier_eV": 1.32, "work_of_separation_J_per_m2": 0.22, "shortest_distance_across_A": 3.29, "interface_dipole_eV": 0.1}, "standard_errors": {"electron_barrier_eV": 0.1, "hole_barrier_eV": 0.1, "interface_dipole_eV": 0.1}, "definitions": {"electron_barrier_eV": "The substrate's conduction edge less the Fermi level.", "hole_barrier_eV": "The Fermi level less the substrate's valence edge.", "work_of_separation_J_per_m2": "The energy to part the interface into two relaxed slabs, with the film still strained.", "shortest_distance_across_A": "The shortest distance between an atom of the substrate and one of the film.", "interface_dipole_eV": "How far joining raises the film's levels against the substrate's, from where a common vacuum level puts them.", "standard_errors": "Rough allowances for tied endings, a field in a slab, charge in r²SCAN's bands or a semimetal's gap on the k-mesh. They aren't statistical, and leave out the method's own error."}, "search": ["the learned potential PET-MAD, with D3's dispersion, relaxed 32 placings, and has a work of separation of 0.26 J/m² for this one", "ZnSe ends, before relaxing and in one cell of its face, in ZnSe, ZnSe at 2.0 Å", "PtSe₂ ends, before relaxing and in one cell of its face, in Se, Pt at 1.3 Å, Se at 2.6 Å"], "other_endings": [], "bonding": "shortest distance across 3.29 Å (Se–Se, the film's atom first); contacts within 1.17 times their covalent radii and 0.7 Å of both atoms' shortest: none", "structure": {"cell_A": [[7.983, 5.645, 0.0], [-7.983, 11.289, 0.0], [0.0, 0.0, 48.0]], "symbols": "Zn Se Zn Se Zn Se Zn Se Zn Se Zn Se Zn Se Zn Se Zn Se Zn Se Zn Se Zn Se Zn Se Zn Se Zn Se Zn Se Zn Se Zn Se Zn Se Zn Se Zn Se Zn Se Zn Se Zn Se Zn Se Zn Se Zn Se Zn Se Zn Se Zn Se Zn Se Zn Se Zn Se Zn Se Zn Se Zn Se Zn Se Zn Se Zn Se Zn Se Zn Se Zn Se Zn Se Zn Se Zn Se Zn Se Zn Se Zn Se Zn Se Zn Se Zn Se Zn Se Zn Se Zn Se Zn Se Zn Se Zn Se Zn Se Zn Se Zn Se Se Pt Se Se Pt Se Se Pt Se Se Pt Se Se Pt Se Se Pt Se Se Pt Se Se Pt Se Se Pt Se Se Pt Se Se Pt Se Se Pt Se Se Pt Se Se Pt Se Se Pt Se Se Pt Se Se Pt Se Se Pt Se Se Pt Se Se Pt Se Se Pt Se Se Pt Se Se Pt Se Se Pt Se Se Pt Se Se Pt Se Se Pt Se Se Pt Se Se Pt Se Se Pt Se Se Pt Se Se Pt Se Se Pt Se", "substrate_atoms": 120, "positions_from_the_learned_potential_A": [[-2.0, 8.88, 7.46], [-0.0, 10.0, 6.83], [3.99, 11.28, 8.9], [-2.0, 7.05, 9.0], [-1.99, 8.48, 11.0], [-3.99, 9.9, 10.95], [-3.99, 5.64, 12.97], [-2.0, 7.06, 12.97], [-2.0, 8.47, 14.96], [-3.99, 9.88, 14.96], [-3.99, 5.64, 16.96], [-2.0, 7.06, 16.96], [-2.0, 8.47, 18.95], [-3.99, 9.88, 18.95], [-3.99, 5.65, 20.93], [-1.99, 7.07, 20.95], [-1.99, 8.48, 22.95], [-4.0, 9.88, 22.92], [-4.0, 6.06, 24.49], [-1.99, 7.21, 25.01], [-2.0, 14.53, 7.46], [-0.0, 15.65, 6.83], [-3.99, 11.28, 8.9], [-2.0, 12.7, 9.0], [-1.99, 14.12, 11.0], [3.99, 4.25, 10.95], [-3.99, 11.29, 12.97], [-2.0, 12.7, 12.97], [-2.0, 14.11, 14.96], [3.99, 4.23, 14.96], [-3.99, 11.29, 16.96], [-2.0, 12.7, 16.96], [-2.0, 14.11, 18.95], [3.99, 4.23, 18.95], [-3.99, 11.3, 20.92], [-1.99, 12.72, 20.97], [-1.99, 14.07, 23.04], [4.01, 4.21, 22.92], [-4.0, 11.66, 24.52], [-2.0, 12.79, 25.12], [1.99, 3.24, 7.46], [3.99, 4.36, 6.83], [0.0, 16.92, 8.9], [-5.99, 12.7, 9.0], [2.0, 2.83, 11.0], [0.0, 4.25, 10.95], [0.0, 0.0, 12.97], [2.0, 1.41, 12.97], [2.0, 2.82, 14.96], [0.0, 4.23, 14.96], [0.0, 0.0, 16.96], [2.0, 1.41, 16.96], [2.0, 2.82, 18.95], [0.0, 4.23, 18.95], [7.98, 5.65, 20.93], [1.99, 1.42, 20.96], [2.0, 2.8, 23.01], [0.0, 4.21, 22.92], [0.01, 0.39, 24.51], [2.0, 1.54, 25.08], [1.99, 8.88, 7.46], [3.99, 10.0, 6.83], [0.0, 5.63, 8.9], [2.0, 7.05, 9.0], [2.0, 8.48, 11.0], [0.0, 9.9, 10.95], [0.0, 5.64, 12.97], [2.0, 7.06, 12.97], [2.0, 8.47, 14.96], [-0.0, 9.88, 14.96], [0.0, 5.64, 16.96], [2.0, 7.06, 16.96], [2.0, 8.47, 18.95], [-0.0, 9.88, 18.95], [0.01, 5.65, 20.92], [2.0, 7.07, 20.96], [2.01, 8.45, 22.99], [0.02, 9.89, 22.94], [-0.0, 6.02, 24.47], [2.02, 7.13, 25.02], [-5.99, 8.88, 7.46], [-3.99, 10.0, 6.83], [0.0, 11.28, 8.9], [2.0, 12.7, 9.0], [-5.99, 8.48, 11.0], [0.0, 15.54, 10.95], [0.0, 11.29, 12.97], [2.0, 12.7, 12.97], [2.0, 14.11, 14.96], [0.0, 15.52, 14.96], [0.0, 11.29, 16.96], [2.0, 12.7, 16.96], [2.0, 14.11, 18.95], [0.0, 15.52, 18.95], [0.01, 11.3, 20.93], [2.0, 12.72, 20.97], [1.99, 14.11, 23.01], [-0.01, 15.52, 22.94], [0.0, 11.67, 24.53], [1.99, 12.85, 25.09], [-2.0, 3.24, 7.46], [-0.0, 4.36, 6.83], [3.99, 5.63, 8.9], [5.99, 7.05, 9.0], [-1.99, 2.83, 11.0], [3.99, 9.9, 10.95], [3.99, 5.64, 12.97], [5.99, 7.06, 12.97], [5.99, 8.47, 14.96], [3.99, 9.88, 14.96], [3.99, 5.64, 16.96], [5.99, 7.06, 16.96], [-2.0, 2.82, 18.95], [3.99, 9.88, 18.95], [4.0, 5.65, 20.93], [5.99, 7.07, 20.97], [5.99, 8.45, 23.02], [3.99, 9.88, 22.94], [4.03, 5.99, 24.5], [6.0, 7.17, 25.09], [4.39, 7.48, 41.17], [3.62, 9.52, 39.88], [2.14, 7.97, 38.61], [4.2, 7.42, 35.94], [3.44, 9.47, 34.66], [1.96, 7.92, 33.37], [4.02, 7.34, 30.74], [3.26, 9.41, 29.52], [1.76, 7.89, 28.24], [3.66, 3.89, 41.17], [2.9, 5.93, 39.88], [1.41, 4.38, 38.61], [3.47, 3.83, 35.94], [2.72, 5.87, 34.66], [1.24, 4.32, 33.37], [3.29, 3.75, 30.68], [2.52, 5.81, 29.45], [1.01, 4.28, 28.15], [0.03, 2.86, 41.17], [-0.73, 4.91, 39.88], [-2.22, 3.35, 38.61], [-0.16, 2.81, 35.94], [-0.91, 4.85, 34.66], [5.59, 8.94, 33.37], [-0.33, 2.71, 30.72], [-1.1, 4.78, 29.5], [5.37, 8.91, 28.2], [-1.42, 12.62, 41.17], [-2.18, 14.66, 39.88], [-3.67, 13.1, 38.61], [-1.61, 12.56, 35.94], [-2.36, 14.6, 34.66], [-3.84, 13.05, 33.37], [-1.79, 12.51, 30.66], [-2.56, 14.54, 29.39], [-4.06, 13.0, 28.11], [-5.05, 11.59, 41.17], [2.17, 2.34, 39.88], [0.69, 0.79, 38.61], [-5.24, 11.53, 35.94], [1.99, 2.28, 34.66], [0.51, 0.73, 33.37], [-5.41, 11.48, 30.67], [1.79, 2.22, 29.4], [0.28, 0.67, 28.12], [-0.69, 16.21, 41.17], [6.53, 6.96, 39.88], [5.04, 5.41, 38.61], [-0.88, 16.15, 35.94], [6.35, 6.9, 34.66], [4.86, 5.35, 33.37], [-1.06, 16.08, 30.67], [6.15, 6.83, 29.43], [4.64, 5.3, 28.12], [1.48, 10.05, 41.17], [0.72, 12.09, 39.88], [-0.77, 10.54, 38.61], [1.3, 9.99, 35.94], [0.54, 12.03, 34.66], [-0.94, 10.48, 33.37], [1.1, 9.97, 30.75], [0.35, 11.98, 29.41], [-1.12, 10.39, 28.14], [-2.15, 9.02, 41.17], [-2.91, 11.06, 39.88], [-4.39, 9.51, 38.61], [-2.33, 8.96, 35.94], [-3.09, 11.01, 34.66], [-4.57, 9.46, 33.37], [-2.54, 8.94, 30.72], [-3.28, 10.96, 29.4], [-4.75, 9.39, 28.12], [2.21, 13.64, 41.17], [-6.54, 10.04, 39.88], [-0.04, 14.13, 38.61], [2.02, 13.58, 35.94], [-6.72, 9.98, 34.66], [-0.22, 14.08, 33.37], [1.82, 13.54, 30.69], [-6.91, 9.92, 29.4], [-0.4, 14.02, 28.11], [0.76, 6.46, 41.17], [-0.0, 8.5, 39.88], [-1.49, 6.95, 38.61], [0.57, 6.4, 35.94], [-0.19, 8.44, 34.66], [-1.67, 6.89, 33.37], [0.4, 6.34, 30.76], [-0.38, 8.39, 29.5], [-1.85, 6.81, 28.25], [-2.87, 5.43, 41.17], [-3.63, 7.47, 39.88], [2.86, 11.56, 38.61], [-3.06, 5.37, 35.94], [-3.81, 7.41, 34.66], [2.69, 11.51, 33.37], [-3.23, 5.34, 30.77], [-4.0, 7.36, 29.46], [2.52, 11.41, 28.19]], "relaxed_positions_A": [[-2.0, 8.88, 7.46], [-0.0, 10.0, 6.83], [3.99, 11.28, 8.9], [-2.0, 7.05, 9.0], [-1.99, 8.48, 11.0], [-3.99, 9.9, 10.95], [-3.99, 5.64, 12.97], [-2.0, 7.06, 12.97], [-2.0, 8.47, 14.96], [-3.99, 9.88, 14.96], [-3.99, 5.64, 16.96], [-2.0, 7.06, 16.96], [-2.0, 8.47, 18.95], [-3.99, 9.88, 18.95], [-3.99, 5.65, 20.93], [-1.99, 7.07, 20.94], [-1.99, 8.48, 22.95], [-4.0, 9.88, 22.91], [-4.01, 6.06, 24.48], [-1.99, 7.21, 25.0], [-2.0, 14.53, 7.46], [-0.0, 15.65, 6.83], [-3.99, 11.28, 8.9], [-2.0, 12.7, 9.0], [-1.99, 14.12, 11.0], [3.99, 4.25, 10.95], [-3.99, 11.29, 12.97], [-2.0, 12.7, 12.97], [-2.0, 14.11, 14.96], [3.99, 4.23, 14.96], [-3.99, 11.29, 16.96], [-2.0, 12.7, 16.96], [-2.0, 14.11, 18.95], [3.99, 4.23, 18.95], [-3.99, 11.31, 20.92], [-1.99, 12.72, 20.97], [-1.99, 14.07, 23.04], [4.01, 4.21, 22.92], [-3.99, 11.66, 24.49], [-2.0, 12.8, 25.12], [1.99, 3.24, 7.46], [3.99, 4.36, 6.83], [0.0, 16.92, 8.9], [-5.99, 12.7, 9.0], [2.0, 2.83, 11.0], [0.0, 4.25, 10.95], [0.0, 0.0, 12.97], [2.0, 1.41, 12.97], [2.0, 2.82, 14.96], [0.0, 4.23, 14.96], [0.0, 0.0, 16.96], [2.0, 1.41, 16.96], [2.0, 2.82, 18.95], [0.0, 4.23, 18.95], [7.98, 5.65, 20.93], [1.99, 1.43, 20.96], [2.0, 2.8, 23.01], [-0.0, 4.21, 22.91], [0.01, 0.38, 24.51], [2.01, 1.54, 25.08], [1.99, 8.88, 7.46], [3.99, 10.0, 6.83], [0.0, 5.63, 8.9], [2.0, 7.05, 9.0], [2.0, 8.48, 11.0], [0.0, 9.9, 10.95], [0.0, 5.64, 12.97], [2.0, 7.06, 12.97], [2.0, 8.47, 14.96], [0.0, 9.88, 14.96], [0.0, 5.64, 16.96], [2.0, 7.06, 16.96], [2.0, 8.47, 18.95], [0.0, 9.88, 18.95], [0.01, 5.65, 20.92], [2.0, 7.07, 20.95], [2.01, 8.45, 22.99], [0.01, 9.88, 22.92], [-0.01, 6.02, 24.45], [2.01, 7.13, 25.02], [-5.99, 8.88, 7.46], [-3.99, 10.0, 6.83], [0.0, 11.28, 8.9], [2.0, 12.7, 9.0], [-5.99, 8.48, 11.0], [0.0, 15.54, 10.95], [0.0, 11.29, 12.97], [2.0, 12.7, 12.97], [2.0, 14.11, 14.96], [0.0, 15.52, 14.96], [0.0, 11.29, 16.96], [2.0, 12.7, 16.96], [2.0, 14.11, 18.95], [0.0, 15.52, 18.95], [0.01, 11.31, 20.92], [2.0, 12.72, 20.97], [1.98, 14.11, 23.01], [-0.01, 15.52, 22.93], [0.0, 11.67, 24.51], [1.98, 12.86, 25.09], [-2.0, 3.24, 7.46], [-0.0, 4.36, 6.83], [3.99, 5.63, 8.9], [5.99, 7.05, 9.0], [-1.99, 2.83, 11.0], [3.99, 9.9, 10.95], [3.99, 5.64, 12.97], [5.99, 7.06, 12.97], [5.99, 8.47, 14.96], [3.99, 9.88, 14.96], [3.99, 5.64, 16.96], [5.99, 7.06, 16.96], [-2.0, 2.82, 18.95], [3.99, 9.88, 18.95], [4.0, 5.65, 20.93], [5.98, 7.08, 20.97], [5.98, 8.44, 23.03], [3.99, 9.88, 22.93], [4.03, 5.99, 24.5], [6.0, 7.17, 25.09], [4.4, 7.48, 41.17], [3.63, 9.52, 39.88], [2.15, 7.97, 38.61], [4.21, 7.42, 35.94], [3.45, 9.46, 34.66], [1.97, 7.91, 33.37], [4.03, 7.34, 30.77], [3.26, 9.41, 29.55], [1.75, 7.89, 28.26], [3.67, 3.89, 41.17], [2.91, 5.93, 39.88], [1.42, 4.37, 38.61], [3.48, 3.83, 35.94], [2.73, 5.87, 34.66], [1.25, 4.32, 33.37], [3.29, 3.75, 30.7], [2.52, 5.82, 29.47], [1.01, 4.28, 28.16], [0.04, 2.86, 41.17], [-0.72, 4.9, 39.88], [-2.21, 3.35, 38.61], [-0.15, 2.8, 35.94], [-0.9, 4.84, 34.66], [5.6, 8.94, 33.37], [-0.33, 2.71, 30.74], [-1.1, 4.79, 29.53], [5.37, 8.92, 28.22], [-1.41, 12.61, 41.17], [-2.17, 14.65, 39.88], [-3.66, 13.1, 38.61], [-1.6, 12.55, 35.94], [-2.35, 14.59, 34.66], [-3.83, 13.04, 33.37], [-1.79, 12.51, 30.69], [-2.55, 14.54, 29.41], [-4.05, 12.99, 28.13], [-5.04, 11.58, 41.17], [2.18, 2.33, 39.88], [0.7, 0.78, 38.61], [-5.23, 11.52, 35.94], [2.0, 2.28, 34.66], [0.52, 0.73, 33.37], [-5.41, 11.48, 30.69], [1.8, 2.22, 29.42], [0.29, 0.67, 28.14], [-0.68, 16.2, 41.17], [6.54, 6.95, 39.88], [5.05, 5.4, 38.61], [-0.87, 16.14, 35.94], [6.36, 6.89, 34.66], [4.87, 5.35, 33.37], [-1.06, 16.08, 30.69], [6.15, 6.84, 29.44], [4.64, 5.3, 28.13], [1.49, 10.04, 41.17], [0.73, 12.08, 39.88], [-0.76, 10.53, 38.61], [1.31, 9.98, 35.94], [0.55, 12.03, 34.66], [-0.93, 10.48, 33.37], [1.1, 9.97, 30.78], [0.35, 11.98, 29.44], [-1.12, 10.39, 28.16], [-2.13, 9.02, 41.17], [-2.9, 11.06, 39.88], [-4.38, 9.51, 38.61], [-2.32, 8.96, 35.94], [-3.08, 11.0, 34.66], [-4.56, 9.45, 33.37], [-2.54, 8.94, 30.75], [-3.28, 10.95, 29.43], [-4.75, 9.39, 28.14], [2.22, 13.64, 41.17], [-6.53, 10.03, 39.88], [-0.03, 14.12, 38.61], [2.03, 13.58, 35.94], [-6.71, 9.97, 34.66], [-0.21, 14.07, 33.37], [1.82, 13.54, 30.72], [-6.91, 9.92, 29.42], [-0.4, 14.02, 28.12], [0.77, 6.45, 41.17], [0.01, 8.49, 39.88], [-1.48, 6.94, 38.61], [0.58, 6.39, 35.94], [-0.18, 8.43, 34.66], [-1.66, 6.88, 33.37], [0.4, 6.34, 30.79], [-0.38, 8.39, 29.53], [-1.85, 6.82, 28.27], [-2.86, 5.42, 41.17], [-3.62, 7.46, 39.88], [2.87, 11.56, 38.61], [-3.05, 5.36, 35.94], [-3.8, 7.41, 34.66], [2.7, 11.5, 33.37], [-3.23, 5.34, 30.8], [-4.01, 7.36, 29.48], [2.52, 11.41, 28.21]], "largest_force_eV_per_A": 0.019}, "notes_on_the_results": {"warnings": ["PtSe₂ has few states at its Fermi level, which its faces, strain or doping can therefore move, and it's calculated without spin–orbit coupling. On this k-mesh its slab shows a gap of 0.20 eV, within which that level is unsure, and the standard errors allow half of it.", "The calculated cell of PtSe₂ differs in shape from its measured one by over 5%, so the fit and the strains may not be the real crystal's."]}, "run_times": ["structure search with the learned potential PET-MAD and D3 (219 atoms): 283 s on 16 vCPUs (AMD EPYC).", "r²SCAN+rVV10 potentials and edges of a bulk crystal in our DFT code (2 atoms): 5 s on 16 vCPUs (Intel Xeon).", "HSE06 band edges of a bulk crystal in our DFT code (2 atoms): 6 s on 16 vCPUs (AMD EPYC).", "r²SCAN+rVV10 relaxation of a slab in our DFT code, 3 runs (99 to 219 atoms): 75 to 928 s each on 16 vCPUs (Intel Xeon).", "r²SCAN+rVV10 single point of a slab in our DFT code (219 atoms): 555 s on 60 vCPUs (Intel Xeon).", "r²SCAN+rVV10 single point of a slab in our DFT code, 2 runs (99 to 120 atoms): 283 to 408 s each on 16 vCPUs (Intel Xeon)."]}